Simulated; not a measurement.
{"formula": "Pt2GaSb", "space_group": "P-6m2", "property": "orbital make-up of the electronic states", "method": {"name": "r²SCAN, with Löwdin's projections of the states", "program": "our DFT code", "known_error": "In our tests on 61 crystals, our DFT code and VASP agreed within 0.05 eV on a centre and 1 point on a share nine times in ten, but another choice of orbitals often changes a share by 10 to 60% of itself, and typically moves a centre by 0.1 eV, or by 0.3 for an early metal's d and 0.7 for a metal's p."}, "notes": ["Our DFT code projects the states on free atoms' orbitals, made orthogonal by Löwdin's method, and our own script averages over energy, so counts and shares are approximate.", "A shell's centre is the mean energy of the middle 80% of its filled states, over all its element's atoms, and its marks are the means around their 10% and 90% points. Its count includes its share of the bonds, so a formally empty shell has one too.", "Energies are from the Fermi level, and states are counted down to −12 eV, or −17 for Ga 4s, Ga 4p, Sb 5s and Sb 5p. A shell may have gaps between its marks, so its centre is a mean and needn't be a level. Weight in a distant band can pull a mark far out, and the centre too.", "Densities of states are of both spins, and are converged to about 5%, except beside narrow peaks and in dips. Those at the Fermi level are averaged over about 0.1 eV, so beside a steep edge they take in its tail.", "The rest of the states lies in shells that aren't named, such as most elements' outer s, or in no orbital, as between the atoms. Most metals' empty p shells aren't projected on, so their neighbours' counts and shares take in part of that weight.", "These states are calculated without spin–orbit coupling, which would split Pt 5d and Sb 5p."], "values": {"filled_shells": {"Pt 5d": {"electrons_per_atom": 9.0, "centre_eV": -3.92, "lower_mark_eV": -6.2, "upper_mark_eV": -2.0}, "Ga 4s": {"electrons_per_atom": 1.3, "centre_eV": -6.74, "lower_mark_eV": -8.5, "upper_mark_eV": -2.1}, "Ga 4p": {"electrons_per_atom": 2.0, "centre_eV": -3.84, "lower_mark_eV": -8.4, "upper_mark_eV": -0.7}, "Sb 5s": {"electrons_per_atom": 1.6, "centre_eV": -10.06, "lower_mark_eV": -11.9, "upper_mark_eV": -2.7}, "Sb 5p": {"electrons_per_atom": 3.1, "centre_eV": -4.44, "lower_mark_eV": -7.3, "upper_mark_eV": -0.7}}, "states_at_the_fermi_level_per_eV_per_atom": 0.36, "mean_states_per_eV_per_atom_in_ranges_from_the_fermi_level": {"−1.5 to 0 eV": 0.37, "−0.3 to 0 eV": 0.37, "0 to 0.3 eV": 0.39, "0 to 1.5 eV": 0.35}, "shares_at_the_fermi_level_percent": {"Pt 5d": 36, "Sb 5p": 31, "Ga 4p": 18, "Ga 4s": 4, "Sb 5s": 4, "the rest": 7}, "states_at_the_fermi_level_per_eV_per_atom_of_its_element": {"Pt 5d": 0.25, "Ga 4s": 0.063, "Ga 4p": 0.25, "Sb 5s": 0.062, "Sb 5p": 0.44}}, "structure": {"cell": {"a": 4.009, "c": 5.421}, "sites": [["Pt", "2g", 0, 0, 0.2436], ["Ga", "1c", "1/3", "2/3", 0], ["Sb", "1f", "2/3", "1/3", 0.5]], "relaxed_in": "r²SCAN", "starting_structure": "a calculated one, made by putting other elements into a structure from the Materials Project or the Crystallography Open Database and relaxing it with the learned potential PET-OMat"}, "ground_state": {"method": "r²SCAN", "program": "our DFT code", "energy_above_hull_meV_per_atom": 42, "magnetic_order": "none"}, "notes_on_the_results": {"notes": ["Within 1.5 eV of the Fermi level the density of states, per eV and atom and averaged over about 0.1 eV, is highest (0.47) at the lower end of that range. Within 1.5 eV of the Fermi level it is lowest (0.25) at +1.40 eV."]}, "run_times": {"this_property": ["Our DFT code, r²SCAN single point with density of states (4 atoms, 700 k-points, 4,332-point k-mesh for the density of states): 28 s on 4 vCPUs (AMD EPYC)."]}}